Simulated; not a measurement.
{"formula": "La2Co2Sn", "space_group": "Cmmm", "property": "band gap", "method": {"name": "HSE06, without phonons or spin–orbit coupling", "program": "dft", "known_error": "In our tests HSE06 closed several narrow gaps, of up to 0.3 eV, and an optical one of 0.75 eV. A zero can also be false where the real crystal has a lower symmetry."}, "notes": ["The remaining notes are on the crystal's structure and ground state.", "r²SCAN puts the magnetic metals Cr, Fe and Co too low in energy beside many of their compounds, so one that has been made can seem unstable, most of all where that element is among its competing phases.", "r²SCAN can give a metal moments that are too large, or that the real one lacks, and can choose the wrong order."], "values": {"band_gap_eV": 0.0}, "structure": {"cell": {"a": 3.92, "b": 14.19, "c": 4.271}, "sites": [["La", "4i", 0, 0.1313, 0], ["Co", "4j", 0, 0.2897, 0.5], ["Sn", "2c", 0.5, 0, 0.5]], "relaxed_in": "r²SCAN", "starting_structure": "a calculated one from the Alexandria database"}, "ground_state": {"method": "r²SCAN", "program": "dft", "energy_above_hull_meV_per_atom": 135, "band_gap_eV": 0.0, "band_gap_with_spin_orbit_eV": 0.0, "magnetic_order": "antiferromagnetic"}, "run_times": {"this_property": ["HSE06 single point with band energies (10 atoms, 96 k-points, bands at 10 k-points, spin-polarised): 3.0 min on 16 vCPUs (Intel Xeon).", "HSE06 single point (10 atoms, 96 k-points, spin-polarised): 1.8 min on 16 vCPUs (Intel Xeon).", "Together these used 76 vCPU-minutes."]}}